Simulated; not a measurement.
{"material": "amorphous Si₀.₇B₀.₃O₁.₃₅N₀.₃₄ on GaAs", "family": "amorphous insulators on silicon, germanium and other cubic channels", "design": {"channel": "GaAs", "host": "Si", "guest": "B", "share": 0.3, "nitrogen": 0.2}, "what": "one periodic stack of amorphous Si₀.₇B₀.₃O₁.₃₅N₀.₃₄ and GaAs(001), with two interfaces", "formula": "Ga48As40B18N22O90Si42", "method": "A stack is periodic, with two abrupt interfaces on GaAs(001), and has no native oxide, interlayer, hydrogen or fixed charge. Both of the channel's faces end in Ga. The insulator has just enough extra anions to take the electrons of the faces' cut bonds. The insulator was melted and quenched between the faces by the learned potential PET-MAD, with every mass set to 25 u, under restraints that keep the channel whole, its back bonds free of anions, the anions apart and the film unpolarised. Then r²SCAN relaxed it for up to about eight steps at one k-point, with the channel's inner planes held, and lined up the two sides by the potentials at their atoms. The insulator's edges are medians over 5 cells of the glass alone, which PET-MAD quenched and r²SCAN relaxed. They are from PBE0 with 1/ε∞ of exact exchange, in one snapshot of PET-MAD's zero-point and 300 K vibrations. The channel's edges are HSE06's at r²SCAN's lattice, with the valence edge raised as spin–orbit coupling raises r²SCAN's. The code is our DFT code, but for the channel's lattice and spin–orbit shift and the glass's ε∞, which are VASP's.", "check_against_measurements": {"summary": "This method failed its check, against internal photoemission from one group on 12 channels and photoemission from seven groups on silicon. Between channels, a change in the insulator's conduction edge over the channel's valence edge was 0.68 eV off (root mean square), where 0.5 was allowed and predicting no change gives 0.70. A change of insulator was 0.69 eV off for electrons, against 0.64, and 0.87 for holes, against 0.92. Without silica, both were about twice as far off as predicting no change. Against internal photoemission, the conduction edges of insulators other than silica lay 0.5 eV too low on silicon, on average, and 0.5 eV too high on germanium. Barriers for holes were 0.7 eV too high on average, and Al₂O₃'s and HfO₂'s on silicon 0.9 to 2.3 eV too high. Nine of the alloy channels weren't compared, SiGe among them. The channel's gap, which the barrier for electrons subtracts, is unchecked, as are the density, the permittivity and the bonds.", "properties": {}}, "caveats": ["The potential feels no long-range field, and it sets where the ions near the interface end up, and so the interface's dipole. Melting eight pairs again in r²SCAN moved their mean barriers by up to 0.7 eV, and the standard errors leave that out.", "A stack has a gap if r²SCAN gives it over 0.3 eV at its one k-point. The others are averaged in, and the mean is unsound if they are the majority.", "By our own rule, a cell is partly crystallised if its cations' strongest Bragg peak is over half a perfect crystal's. Glassy ones have 0.15 to 0.4 of it, and some lie between.", "The hybrid's gaps of these glasses can miss those of real films by about 2 eV either way. Silica's is 9.9 eV against a measured 8.9 (Afanas'ev and Stesmans, 2000)."], "this_stack": {"electron_barrier_ev": null, "hole_barrier_ev": null, "r2scan_gap_at_one_k_point_ev": 0.064}, "mean_of_all_stacks": {"electron_barrier_ev": null, "hole_barrier_ev": null, "percent_with_a_gap": 40.0}, "partly_crystallised": false, "strongest_bragg_peak_of_the_cations": 0.219, "mean_atom_of_the_channel_faces": {"bonds_to_insulator_anions": 1.688, "bonds_to_insulator_cations": 0.062, "bonds_along_the_face": 0.0, "share_with_under_four_bonds": 0.438}, "largest_force_left_ev_angstrom": 0.03, "quench_ps": 13.8, "structure_from_learned_potential": {"lattice_angstrom": [[11.336, 0.0, 0.0], [0.0, 11.336, 0.0], [0.0, 0.0, 34.056]], "sites_fractional": [["Ga", 0.9827, 0.9756, 0.3988], ["Ga", 0.2653, 0.2658, 0.4008], ["Ga", 0.0439, 0.5206, 0.4106], ["Ga", 0.2342, 0.7173, 0.4242], ["Ga", 0.5386, 0.03, 0.411], ["Ga", 0.7473, 0.2634, 0.4386], ["Ga", 0.476, 0.4723, 0.4118], ["Ga", 0.7864, 0.7752, 0.4108], ["As", 0.1175, 0.3737, 0.3672], ["As", 0.3868, 0.1213, 0.3688], ["As", 0.1373, 0.8571, 0.3744], ["As", 0.3709, 0.6236, 0.3751], ["As", 0.6405, 0.3698, 0.3809], ["As", 0.8655, 0.1345, 0.3753], ["As", 0.6295, 0.8709, 0.3742], ["As", 0.8829, 0.6181, 0.3765], ["Ga", 0.9915, 0.2401, 0.3305], ["Ga", 0.2518, 0.9958, 0.3319], ["Ga", 0.0024, 0.7496, 0.3316], ["Ga", 0.2536, 0.5039, 0.3312], ["Ga", 0.51, 0.2552, 0.3328], ["Ga", 0.7543, 0.0028, 0.332], ["Ga", 0.4959, 0.7448, 0.3334], ["Ga", 0.7497, 0.495, 0.3344], ["As", 0.125, 0.125, 0.2913], ["As", 0.375, 0.375, 0.2913], ["As", 0.125, 0.625, 0.2913], ["As", 0.375, 0.875, 0.2913], ["As", 0.625, 0.125, 0.2913], ["As", 0.875, 0.375, 0.2913], ["As", 0.625, 0.625, 0.2913], ["As", 0.875, 0.875, 0.2913], ["Ga", 0.0, 0.0, 0.2497], ["Ga", 0.25, 0.25, 0.2497], ["Ga", 0.0, 0.5, 0.2497], ["Ga", 0.25, 0.75, 0.2497], ["Ga", 0.5, 0.0, 0.2497], ["Ga", 0.75, 0.25, 0.2497], ["Ga", 0.5, 0.5, 0.2497], ["Ga", 0.75, 0.75, 0.2497], ["As", 0.125, 0.375, 0.2081], ["As", 0.375, 0.125, 0.2081], ["As", 0.125, 0.875, 0.2081], ["As", 0.375, 0.625, 0.2081], ["As", 0.625, 0.375, 0.2081], ["As", 0.875, 0.125, 0.2081], ["As", 0.625, 0.875, 0.2081], ["As", 0.875, 0.625, 0.2081], ["Ga", 0.0, 0.25, 0.1664], ["Ga", 0.25, 0.0, 0.1664], ["Ga", 0.0, 0.75, 0.1664], ["Ga", 0.25, 0.5, 0.1664], ["Ga", 0.5, 0.25, 0.1664], ["Ga", 0.75, 0.0, 0.1664], ["Ga", 0.5, 0.75, 0.1664], ["Ga", 0.75, 0.5, 0.1664], ["As", 0.125, 0.125, 0.1248], ["As", 0.375, 0.375, 0.1248], ["As", 0.125, 0.625, 0.1248], ["As", 0.375, 0.875, 0.1248], ["As", 0.625, 0.125, 0.1248], ["As", 0.875, 0.375, 0.1248], ["As", 0.625, 0.625, 0.1248], ["As", 0.875, 0.875, 0.1248], ["Ga", 0.9922, 0.0049, 0.0846], ["Ga", 0.2488, 0.2582, 0.0807], ["Ga", 0.0062, 0.4988, 0.0823], ["Ga", 0.2516, 0.7476, 0.0817], ["Ga", 0.4899, 0.0089, 0.083], ["Ga", 0.7487, 0.2514, 0.0832], ["Ga", 0.5042, 0.4936, 0.0822], ["Ga", 0.7591, 0.7475, 0.0825], ["As", 0.1377, 0.3958, 0.0364], ["As", 0.3721, 0.139, 0.0368], ["As", 0.1289, 0.8979, 0.0436], ["As", 0.3677, 0.5988, 0.0375], ["As", 0.6349, 0.3792, 0.0395], ["As", 0.8649, 0.12, 0.0418], ["As", 0.6305, 0.8834, 0.0472], ["As", 0.9002, 0.6337, 0.0373], ["Ga", 0.996, 0.2595, 0.0108], ["Ga", 0.2193, 0.0394, 0.9956], ["Ga", 0.0699, 0.7425, 0.0014], ["Ga", 0.2425, 0.5522, 0.9726], ["Ga", 0.5238, 0.2419, 0.9958], ["Ga", 0.716, 0.0157, 0.9981], ["Ga", 0.4793, 0.7677, 0.0207], ["Ga", 0.7836, 0.4906, 0.0006], ["O", 0.2631, 0.9197, 0.8711], ["O", 0.6476, 0.3842, 0.5473], ["Si", 0.2007, 0.6231, 0.6993], ["N", 0.5392, 0.9398, 0.5671], ["B", 0.0878, 0.3768, 0.6079], ["Si", 0.5872, 0.8745, 0.5253], ["Si", 0.2986, 0.8252, 0.9571], ["B", 0.3661, 0.6209, 0.5389], ["N", 0.8127, 0.4956, 0.5932], ["O", 0.8848, 0.7994, 0.5862], ["Si", 0.4877, 0.0722, 0.5846], ["O", 0.6288, 0.0359, 0.6943], ["O", 0.0319, 0.8303, 0.6485], ["O", 0.45, 0.9977, 0.4537], ["Si", 0.7266, 0.9156, 0.9178], ["Si", 0.9149, 0.9121, 0.4864], ["O", 0.4738, 0.3207, 0.5048], ["O", 0.9475, 0.137, 0.6343], ["O", 0.2585, 0.1384, 0.7483], ["O", 0.4459, 0.7097, 0.8582], ["N", 0.624, 0.1291, 0.9736], ["Si", 0.4939, 0.8084, 0.8888], ["O", 0.8955, 0.3761, 0.7393], ["O", 0.1202, 0.2933, 0.6345], ["O", 0.1239, 0.4756, 0.7932], ["B", 0.4866, 0.8545, 0.7769], ["O", 0.3683, 0.2107, 0.8128], ["Si", 0.8142, 0.1888, 0.6392], ["Si", 0.3418, 0.5066, 0.7673], ["O", 0.4955, 0.4357, 0.6837], ["O", 0.9966, 0.6397, 0.8163], ["B", 0.2111, 0.0911, 0.4593], ["Si", 0.7161, 0.5148, 0.9135], ["Si", 0.8986, 0.3315, 0.9323], ["O", 0.4511, 0.5379, 0.5361], ["O", 0.7366, 0.5677, 0.9567], ["O", 0.9888, 0.3616, 0.5853], ["Si", 0.6877, 0.4088, 0.5919], ["Si", 0.7968, 0.3642, 0.7071], ["N", 0.6848, 0.2166, 0.4909], ["O", 0.3462, 0.0898, 0.5781], ["O", 0.3282, 0.6791, 0.5049], ["Si", 0.1501, 0.4045, 0.8966], ["Si", 0.9288, 0.3121, 0.7816], ["O", 0.1476, 0.9943, 0.5648], ["O", 0.5551, 0.1734, 0.5592], ["N", 0.0452, 0.3209, 0.9197], ["Si", 0.3485, 0.7023, 0.824], ["O", 0.8019, 0.2409, 0.683], ["N", 0.7856, 0.2925, 0.6038], ["O", 0.0894, 0.1504, 0.9754], ["Si", 0.347, 0.2399, 0.7664], ["Si", 0.5235, 0.3373, 0.9142], ["N", 0.3308, 0.1055, 0.8827], ["B", 0.366, 0.9888, 0.8696], ["O", 0.761, 0.9013, 0.9633], ["O", 0.4793, 0.4882, 0.755], ["N", 0.1394, 0.5959, 0.4462], ["Si", 0.3407, 0.2386, 0.8594], ["O", 0.8536, 0.9834, 0.8167], ["B", 0.8162, 0.8026, 0.5533], ["O", 0.2934, 0.4494, 0.4894], ["O", 0.6564, 0.0363, 0.9094], ["O", 0.0794, 0.8175, 0.7738], ["N", 0.0313, 0.031, 0.7622], ["O", 0.092, 0.71, 0.5839], ["O", 0.4558, 0.3259, 0.9556], ["O", 0.1738, 0.0721, 0.6346], ["O", 0.64, 0.855, 0.6261], ["N", 0.912, 0.4012, 0.8191], ["O", 0.7858, 0.7751, 0.8424], ["O", 0.1204, 0.5563, 0.5277], ["Si", 0.6339, 0.7514, 0.6596], ["O", 0.1968, 0.5014, 0.6742], ["Si", 0.883, 0.0463, 0.7754], ["Si", 0.671, 0.9354, 0.7259], ["Si", 0.7105, 0.0759, 0.4793], ["O", 0.6248, 0.2368, 0.9111], ["N", 0.1613, 0.4781, 0.6036], ["Si", 0.2152, 0.0202, 0.9025], ["B", 0.6171, 0.0615, 0.656], ["N", 0.6433, 0.8003, 0.8969], ["O", 0.1381, 0.1823, 0.4452], ["Si", 0.5288, 0.3849, 0.7271], ["O", 0.9041, 0.8686, 0.4387], ["B", 0.6259, 0.8663, 0.5873], ["O", 0.2526, 0.0123, 0.4328], ["Si", 0.4355, 0.4555, 0.4966], ["Si", 0.8769, 0.8846, 0.8495], ["O", 0.8889, 0.3684, 0.9794], ["O", 0.7242, 0.6517, 0.6462], ["O", 0.89, 0.1838, 0.9333], ["Si", 0.0353, 0.1735, 0.9308], ["Si", 0.0171, 0.4991, 0.826], ["B", 0.1555, 0.3711, 0.7769], ["N", 0.0766, 0.2734, 0.7716], ["Si", 0.4865, 0.5232, 0.6468], ["O", 0.8476, 0.0376, 0.4857], ["O", 0.7126, 0.0904, 0.6327], ["O", 0.0143, 0.8473, 0.8472], ["O", 0.395, 0.7979, 0.79], ["B", 0.8742, 0.3804, 0.5944], ["O", 0.5086, 0.5186, 0.4617], ["O", 0.0879, 0.0833, 0.8989], ["O", 0.4982, 0.7934, 0.501], ["Si", 0.8266, 0.5584, 0.639], ["Si", 0.0787, 0.1651, 0.6519], ["O", 0.6835, 0.089, 0.431], ["Si", 0.032, 0.2532, 0.4745], ["N", 0.1925, 0.7117, 0.965], ["O", 0.4724, 0.9368, 0.8665], ["O", 0.2117, 0.7311, 0.8301], ["B", 0.4272, 0.9647, 0.6476], ["O", 0.3546, 0.5687, 0.8092], ["Si", 0.9878, 0.7436, 0.6139], ["Si", 0.077, 0.756, 0.8174], ["Si", 0.2479, 0.0078, 0.6007], ["B", 0.3895, 0.7653, 0.4865], ["Si", 0.1132, 0.1507, 0.7456], ["B", 0.0625, 0.8037, 0.687], ["O", 0.2676, 0.7166, 0.6703], ["O", 0.6689, 0.3734, 0.7273], ["O", 0.2205, 0.3139, 0.8671], ["O", 0.6428, 0.9614, 0.4935], ["N", 0.4971, 0.6789, 0.652], ["O", 0.372, 0.8588, 0.9966], ["O", 0.8663, 0.8115, 0.5152], ["Si", 0.1157, 0.0492, 0.5228], ["Si", 0.3806, 0.7826, 0.6545], ["Si", 0.1632, 0.5031, 0.4862], ["O", 0.0807, 0.8993, 0.71], ["O", 0.5844, 0.4652, 0.9083], ["O", 0.5808, 0.4662, 0.616], ["O", 0.8504, 0.9256, 0.8937], ["B", 0.3474, 0.9414, 0.4476], ["N", 0.572, 0.9079, 0.7606], ["O", 0.4665, 0.2598, 0.7397], ["N", 0.6908, 0.8071, 0.5552], ["O", 0.4443, 0.3223, 0.8752], ["N", 0.5026, 0.0597, 0.6355], ["O", 0.3577, 0.4964, 0.6285], ["O", 0.2361, 0.0765, 0.498], ["O", 0.0832, 0.5, 0.8693], ["O", 0.0841, 0.1679, 0.6986], ["O", 0.8218, 0.4651, 0.6741], ["O", 0.2373, 0.4671, 0.9284], ["N", 0.2322, 0.9585, 0.9472], ["B", 0.636, 0.134, 0.9319], ["O", 0.7375, 0.6088, 0.8786], ["O", 0.0772, 0.3886, 0.4767], ["O", 0.8123, 0.4091, 0.9065], ["B", 0.2422, 0.489, 0.6372], ["O", 0.9509, 0.625, 0.6365], ["O", 0.2749, 0.6023, 0.7384], ["B", 0.066, 0.9125, 0.7502], ["O", 0.4046, 0.7906, 0.9262], ["O", 0.0747, 0.6899, 0.7014], ["N", 0.3368, 0.902, 0.6231], ["Si", 0.5915, 0.2701, 0.5259], ["O", 0.2997, 0.6404, 0.571], ["O", 0.4486, 0.8894, 0.679], ["N", 0.2764, 0.372, 0.7632], ["O", 0.05, 0.9465, 0.4962], ["O", 0.6823, 0.8125, 0.6991], ["B", 0.7214, 0.725, 0.8722], ["O", 0.0406, 0.1729, 0.5146], ["O", 0.7996, 0.9796, 0.7423], ["O", 0.9099, 0.2622, 0.4508], ["N", 0.3314, 0.8184, 0.4533], ["O", 0.8561, 0.1854, 0.7787], ["Si", 0.1635, 0.5934, 0.5716], ["O", 0.3768, 0.3513, 0.4217]]}, "structure_after_r2scan": {"lattice_angstrom": [[11.336, 0.0, 0.0], [0.0, 11.336, 0.0], [0.0, 0.0, 34.056]], "sites_fractional": [["Ga", 0.9742, 0.9767, 0.4014], ["Ga", 0.2671, 0.266, 0.4004], ["Ga", 0.0351, 0.5179, 0.4113], ["Ga", 0.2208, 0.7219, 0.4258], ["Ga", 0.5305, 0.0311, 0.4122], ["Ga", 0.7264, 0.2707, 0.4428], ["Ga", 0.465, 0.4728, 0.4153], ["Ga", 0.7762, 0.7729, 0.4155], ["As", 0.1154, 0.3722, 0.3683], ["As", 0.3838, 0.1206, 0.3679], ["As", 0.1279, 0.859, 0.3752], ["As", 0.3644, 0.6251, 0.3773], ["As", 0.6325, 0.3749, 0.3833], ["As", 0.8603, 0.1336, 0.3759], ["As", 0.6265, 0.8728, 0.3754], ["As", 0.8774, 0.6217, 0.377], ["Ga", 0.9895, 0.2373, 0.3312], ["Ga", 0.2474, 0.9937, 0.3322], ["Ga", 0.9989, 0.7483, 0.3319], ["Ga", 0.252, 0.5033, 0.332], ["Ga", 0.5101, 0.2564, 0.3333], ["Ga", 0.7533, 0.0005, 0.3326], ["Ga", 0.4943, 0.7433, 0.3345], ["Ga", 0.7473, 0.4951, 0.3353], ["As", 0.125, 0.125, 0.2913], ["As", 0.375, 0.375, 0.2913], ["As", 0.125, 0.625, 0.2913], ["As", 0.375, 0.875, 0.2913], ["As", 0.625, 0.125, 0.2913], ["As", 0.875, 0.375, 0.2913], ["As", 0.625, 0.625, 0.2913], ["As", 0.875, 0.875, 0.2913], ["Ga", 0.0, 0.0, 0.2497], ["Ga", 0.25, 0.25, 0.2497], ["Ga", 0.0, 0.5, 0.2497], ["Ga", 0.25, 0.75, 0.2497], ["Ga", 0.5, 0.0, 0.2497], ["Ga", 0.75, 0.25, 0.2497], ["Ga", 0.5, 0.5, 0.2497], ["Ga", 0.75, 0.75, 0.2497], ["As", 0.125, 0.375, 0.2081], ["As", 0.375, 0.125, 0.2081], ["As", 0.125, 0.875, 0.2081], ["As", 0.375, 0.625, 0.2081], ["As", 0.625, 0.375, 0.2081], ["As", 0.875, 0.125, 0.2081], ["As", 0.625, 0.875, 0.2081], ["As", 0.875, 0.625, 0.2081], ["Ga", 0.0, 0.25, 0.1664], ["Ga", 0.25, 0.0, 0.1664], ["Ga", 0.0, 0.75, 0.1664], ["Ga", 0.25, 0.5, 0.1664], ["Ga", 0.5, 0.25, 0.1664], ["Ga", 0.75, 0.0, 0.1664], ["Ga", 0.5, 0.75, 0.1664], ["Ga", 0.75, 0.5, 0.1664], ["As", 0.125, 0.125, 0.1248], ["As", 0.375, 0.375, 0.1248], ["As", 0.125, 0.625, 0.1248], ["As", 0.375, 0.875, 0.1248], ["As", 0.625, 0.125, 0.1248], ["As", 0.875, 0.375, 0.1248], ["As", 0.625, 0.625, 0.1248], ["As", 0.875, 0.875, 0.1248], ["Ga", 0.9876, 0.0088, 0.0851], ["Ga", 0.2456, 0.2606, 0.0811], ["Ga", 0.0033, 0.5021, 0.0822], ["Ga", 0.2495, 0.75, 0.0817], ["Ga", 0.487, 0.0096, 0.0832], ["Ga", 0.7454, 0.2536, 0.0836], ["Ga", 0.4995, 0.4987, 0.0828], ["Ga", 0.7554, 0.7495, 0.083], ["As", 0.1339, 0.3984, 0.0365], ["As", 0.3639, 0.1369, 0.0385], ["As", 0.1234, 0.8998, 0.0454], ["As", 0.3625, 0.6024, 0.0382], ["As", 0.6272, 0.3808, 0.0416], ["As", 0.8587, 0.1212, 0.0423], ["As", 0.6258, 0.8835, 0.0475], ["As", 0.8925, 0.6366, 0.0386], ["Ga", 0.9868, 0.2651, 0.0126], ["Ga", 0.2058, 0.0431, 0.9974], ["Ga", 0.0574, 0.7472, 0.0032], ["Ga", 0.2258, 0.5498, 0.9752], ["Ga", 0.5105, 0.246, 0.9992], ["Ga", 0.7067, 0.0192, 0.9989], ["Ga", 0.4731, 0.7709, 0.02], ["Ga", 0.7719, 0.4944, 0.0032], ["O", 0.2442, 0.9193, 0.8745], ["O", 0.6223, 0.3926, 0.5508], ["Si", 0.1766, 0.6328, 0.7008], ["N", 0.5172, 0.9465, 0.5714], ["B", 0.0619, 0.3897, 0.6095], ["Si", 0.564, 0.8845, 0.5288], ["Si", 0.2865, 0.8284, 0.9598], ["B", 0.3422, 0.6225, 0.5387], ["N", 0.786, 0.5064, 0.5967], ["O", 0.8612, 0.8124, 0.5888], ["Si", 0.4685, 0.0803, 0.5881], ["O", 0.6039, 0.0479, 0.6981], ["O", 0.0143, 0.8393, 0.6495], ["O", 0.4352, 0.0026, 0.4534], ["Si", 0.7052, 0.9188, 0.919], ["Si", 0.8977, 0.918, 0.4892], ["O", 0.4499, 0.3176, 0.5092], ["O", 0.926, 0.1465, 0.6365], ["O", 0.2317, 0.1456, 0.7522], ["O", 0.4195, 0.7162, 0.8598], ["N", 0.6118, 0.1345, 0.9777], ["Si", 0.4734, 0.8124, 0.8899], ["O", 0.8577, 0.3868, 0.745], ["O", 0.0934, 0.3092, 0.6374], ["O", 0.0986, 0.482, 0.7963], ["B", 0.4641, 0.8618, 0.7779], ["O", 0.3487, 0.2205, 0.8149], ["Si", 0.7924, 0.1972, 0.6419], ["Si", 0.3158, 0.5133, 0.7688], ["O", 0.4525, 0.4468, 0.6856], ["O", 0.9721, 0.6462, 0.8197], ["B", 0.1921, 0.0979, 0.4612], ["Si", 0.6925, 0.5174, 0.9178], ["Si", 0.8788, 0.3324, 0.9359], ["O", 0.419, 0.532, 0.5394], ["O", 0.7172, 0.5723, 0.9608], ["O", 0.9625, 0.3724, 0.5872], ["Si", 0.6626, 0.4183, 0.5953], ["Si", 0.7724, 0.3736, 0.7085], ["N", 0.6674, 0.2245, 0.4951], ["O", 0.3277, 0.1024, 0.5814], ["O", 0.3137, 0.6751, 0.5029], ["Si", 0.1268, 0.407, 0.8981], ["Si", 0.9011, 0.3173, 0.7847], ["O", 0.1271, 0.0088, 0.5677], ["O", 0.5413, 0.1797, 0.5638], ["N", 0.0234, 0.3216, 0.9218], ["Si", 0.3249, 0.7082, 0.8244], ["O", 0.7835, 0.248, 0.6863], ["N", 0.7612, 0.3036, 0.6079], ["O", 0.0767, 0.1546, 0.978], ["Si", 0.3222, 0.2474, 0.7683], ["Si", 0.4968, 0.341, 0.9184], ["N", 0.3059, 0.1091, 0.8838], ["B", 0.3449, 0.9923, 0.8713], ["O", 0.7437, 0.9026, 0.9644], ["O", 0.4539, 0.4944, 0.7574], ["N", 0.1268, 0.5994, 0.4465], ["Si", 0.3171, 0.2436, 0.861], ["O", 0.8303, 0.9852, 0.8184], ["B", 0.7945, 0.8114, 0.5553], ["O", 0.2696, 0.4434, 0.4903], ["O", 0.6314, 0.0387, 0.9134], ["O", 0.0481, 0.8252, 0.7755], ["N", 0.0066, 0.0392, 0.7645], ["O", 0.0658, 0.7175, 0.584], ["O", 0.432, 0.3282, 0.9608], ["O", 0.1554, 0.0888, 0.6373], ["O", 0.6231, 0.8607, 0.6291], ["N", 0.8895, 0.4045, 0.8239], ["O", 0.7683, 0.774, 0.8458], ["O", 0.0994, 0.5603, 0.5276], ["Si", 0.6107, 0.7598, 0.6629], ["O", 0.1745, 0.5136, 0.6748], ["Si", 0.8582, 0.0521, 0.7775], ["Si", 0.6449, 0.9455, 0.7289], ["Si", 0.6915, 0.0834, 0.4827], ["O", 0.5968, 0.2397, 0.9153], ["N", 0.136, 0.4902, 0.6044], ["Si", 0.1954, 0.0211, 0.9048], ["B", 0.595, 0.0711, 0.6594], ["N", 0.6224, 0.8032, 0.8986], ["O", 0.1165, 0.1864, 0.4475], ["Si", 0.4987, 0.3943, 0.7271], ["O", 0.8939, 0.8742, 0.4417], ["B", 0.606, 0.8727, 0.5904], ["O", 0.2363, 0.0208, 0.4347], ["Si", 0.4109, 0.4509, 0.4991], ["Si", 0.8552, 0.8877, 0.8511], ["O", 0.8771, 0.3726, 0.9832], ["O", 0.6998, 0.6547, 0.6539], ["O", 0.8713, 0.1848, 0.9395], ["Si", 0.0162, 0.1748, 0.9336], ["Si", 0.9941, 0.5065, 0.8288], ["B", 0.1285, 0.3783, 0.7789], ["N", 0.0484, 0.2813, 0.774], ["Si", 0.4587, 0.5353, 0.6486], ["O", 0.8263, 0.0406, 0.4899], ["O", 0.6924, 0.097, 0.6368], ["O", 0.9933, 0.8519, 0.8502], ["O", 0.3741, 0.801, 0.7905], ["B", 0.8488, 0.3912, 0.597], ["O", 0.4909, 0.5149, 0.4661], ["O", 0.0654, 0.0799, 0.903], ["O", 0.4729, 0.8026, 0.5058], ["Si", 0.8046, 0.5684, 0.6421], ["Si", 0.0564, 0.1788, 0.6537], ["O", 0.6689, 0.0978, 0.4343], ["Si", 0.0123, 0.2586, 0.4752], ["N", 0.1843, 0.7123, 0.97], ["O", 0.4523, 0.9426, 0.8691], ["O", 0.1883, 0.7393, 0.8306], ["B", 0.4048, 0.9762, 0.6508], ["O", 0.3291, 0.5732, 0.8114], ["Si", 0.9654, 0.754, 0.615], ["Si", 0.0528, 0.763, 0.8186], ["Si", 0.2274, 0.0215, 0.6033], ["B", 0.3707, 0.7703, 0.4877], ["Si", 0.087, 0.1592, 0.7472], ["B", 0.0413, 0.8133, 0.6882], ["O", 0.2463, 0.7299, 0.6744], ["O", 0.6387, 0.387, 0.7239], ["O", 0.1951, 0.3163, 0.8687], ["O", 0.6164, 0.9748, 0.4975], ["N", 0.4733, 0.6901, 0.6549], ["O", 0.3602, 0.8635, 0.9996], ["O", 0.8469, 0.8177, 0.5177], ["Si", 0.0971, 0.0602, 0.525], ["Si", 0.3577, 0.7946, 0.657], ["Si", 0.1439, 0.5068, 0.4862], ["O", 0.057, 0.9089, 0.7117], ["O", 0.5599, 0.4686, 0.9151], ["O", 0.5568, 0.473, 0.6206], ["O", 0.8279, 0.9328, 0.895], ["B", 0.3314, 0.9484, 0.4481], ["N", 0.5495, 0.9247, 0.7654], ["O", 0.4407, 0.2682, 0.7413], ["N", 0.6695, 0.8158, 0.5576], ["O", 0.4153, 0.3282, 0.8803], ["N", 0.4815, 0.0702, 0.639], ["O", 0.3322, 0.5165, 0.6281], ["O", 0.2177, 0.083, 0.4999], ["O", 0.0579, 0.5051, 0.8727], ["O", 0.0603, 0.1802, 0.7006], ["O", 0.8119, 0.4719, 0.6766], ["O", 0.2132, 0.4663, 0.931], ["N", 0.2178, 0.9606, 0.95], ["B", 0.6142, 0.1373, 0.9356], ["O", 0.7139, 0.6095, 0.8827], ["O", 0.0519, 0.3972, 0.475], ["O", 0.7864, 0.4084, 0.9122], ["B", 0.2175, 0.5039, 0.6373], ["O", 0.9265, 0.6383, 0.6387], ["O", 0.2461, 0.6086, 0.741], ["B", 0.0394, 0.9208, 0.7516], ["O", 0.3921, 0.7933, 0.9294], ["O", 0.0511, 0.7001, 0.7035], ["N", 0.3133, 0.9146, 0.6265], ["Si", 0.5715, 0.2754, 0.5296], ["O", 0.274, 0.655, 0.5694], ["O", 0.425, 0.9002, 0.6822], ["N", 0.2497, 0.3785, 0.7659], ["O", 0.031, 0.9551, 0.5], ["O", 0.6539, 0.8219, 0.703], ["B", 0.7006, 0.7259, 0.8747], ["O", 0.0229, 0.1844, 0.5168], ["O", 0.7753, 0.9865, 0.7448], ["O", 0.8879, 0.2622, 0.453], ["N", 0.3134, 0.8262, 0.4552], ["O", 0.8304, 0.1905, 0.7836], ["Si", 0.1397, 0.6028, 0.5711], ["O", 0.3754, 0.3439, 0.4259]]}, "definitions": "The barrier for holes is the channel's valence edge less the insulator's, and that for electrons is the insulator's conduction edge less the channel's. By our own rule, the glass's valence edge passes over one filled level for every 20 anions, which in oxides usually puts it 0.2 to 0.7 eV under the highest, and with nitrogen can put it further. Its conduction edge passes over up to as many empty levels that are spread over fewer than ten atoms.", "notes_on_the_results": {"why_null": "Most of this design's stacks have no gap, so charge can cross their interfaces and pin the line-up. The mean barriers are left null, as are those of each stack with no gap."}, "run_times": ["r²SCAN and HSE06 on the channel's crystal in our DFT code (8 atoms): 46 s on 16 vCPUs (Intel Xeon).", "melt, quench and vibrations of the glass with PET-MAD, 6 runs (126 atoms): 1,902 to 2,313 s each on 4 vCPUs (AMD EPYC, Intel Xeon).", "r²SCAN relaxation of the glass in our DFT code, with no result: 1,329 s on 16 vCPUs (Intel Xeon).", "r²SCAN relaxation of the glass in our DFT code, 5 runs (126 atoms): 247 to 482 s each on 16 vCPUs (Intel Xeon).", "levels of the glass in our DFT code, once with HSE06 and twice with dielectric-dependent PBE0, 5 runs (126 atoms): 265 to 367 s each on 16 vCPUs (AMD EPYC, Intel Xeon).", "melt and quench of the insulator on the channel with PET-MAD, 10 runs (260 atoms): 509 to 1,192 s each on 16 vCPUs (AMD EPYC, Intel Xeon).", "r²SCAN relaxation of the stack in our DFT code, 10 runs (260 atoms): 270 to 664 s each on 16 vCPUs (Intel Xeon)."]}